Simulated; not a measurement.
{"formula": "Gd2CuO4", "space_group": "I4/mmm", "property": "relaxed structure and ground state", "method": {"name": "B3LYP", "program": "dft", "in_general": "The crystal is relaxed with density functional theory in a plane-wave PAW code, using B3LYP, a hybrid functional that was fitted to molecules, with a fifth of exact exchange, with spin. DFT starts from a learned potential's guess (PET-MAD or PET-OMat) where that lies near the starting structure, and from the starting structure too where the guess goes far. A few collinear magnetic orders are tried wherever a moment survives, and the relaxation keeps the starting symmetry unless such an order lowers it. All this is at 0 K, for perfectly ordered crystals, without zero-point energy, spin–orbit coupling, a Hubbard U or long-range dispersion forces. Here r²SCAN relaxes each crystal first and searches its magnetic orders. B3LYP then relaxes it again on a coarser k-mesh, and its energy is corrected to the usual mesh by the change that r²SCAN shows between the two. In HSE06, where we tested it, that leaves an error of about 2 meV per atom in an insulator, and up to 20 in a metal. Where both functionals give a crystal no moments and a gap of over 0.15 eV, and r²SCAN shows that the coarser mesh displaces its structure, that is corrected in the same way."}, "values": {"volume_Å3_per_atom": 13.21, "density_g_per_cm3": 7.94, "formation_energy_eV_per_atom": -2.871, "band_gap_eV": 2.3, "least_direct_gap_eV": 2.96, "magnetic_order": "antiferromagnetic", "net_spin_moment_μB_per_formula_unit": 0.0, "largest_atomic_spin_moment_μB": 6.86}, "structure": {"cell": {"a": 3.923, "c": 12.015}, "sites": [["Gd", "4e", 0, 0, 0.3492], ["Cu", "2a", 0, 0, 0], ["O", "4c", 0, 0.5, 0], ["O", "4d", 0, 0.5, 0.25]], "relaxed_in": "B3LYP", "starting_structure": "a calculated one from the Materials Project", "before_relaxation": {"space_group": "I4/mmm", "cell": {"a": 3.881, "c": 11.863}, "sites": [["Gd", "4e", 0, 0, 0.3501], ["Cu", "2a", 0, 0, 0], ["O", "4c", 0, 0.5, 0], ["O", "4d", 0, 0.5, 0.25]]}}, "notes_on_the_results": {"notes": ["Relaxed Gd₂CuO₄: space group I4/mmm, 7 atoms in the primitive cell, 13.21 Å³ per atom, 7.94 g/cm³", "Neighbours: Gd has 8 O (4 at 2.30 and 4 at 2.67 Å) [GdO₈ cube]. Cu has 4 O at 1.96 Å [CuO₄ square]. O1 has 2 Cu at 1.96 Å (180° apart) and 4 Gd at 2.67 Å. O2 has 4 Gd at 2.30 Å. The shortest Gd–Cu distance is 3.31 Å, Gd–Gd 3.62 Å and Cu–Cu 3.92 Å.", "Formation energy: −2.871 eV per atom, from ferromagnetic hcp Gd (space group P6_3/mmc), fcc Cu (space group Fm-3m) and O₂ molecules.", "Magnetism: antiferromagnetic, with no net moment. Cu spins are opposed in all of the Cu–Cu pairs at 3.92 Å and in none at 5.55 Å. Gd spins are parallel out to 3.62 Å, and opposed in half of the Gd–Gd pairs at 3.66 Å and in all at 3.92 Å. The pairs of Cu spins that O bridges at over 140° are Cu–O–Cu at 3.92 Å (180°), all opposed. The moments within atomic spheres, whose radii are about 0.4 of each atom's shortest bond and so grow with it, are Gd ±6.86, Cu ±0.61 μB. r²SCAN searched the magnetic orders from nine collinear starts. B3LYP ran two states with opposed spins, and the lowest was then relaxed in it, as were parallel spins. In B3LYP it lies 133 meV per Gd below them. Only one of the two has a gap, so they may differ in the state of their orbitals and not just in the coupling of their spins. Their moments differ in size, with 0.34 μB on an atom of Cu for parallel spins and 0.61 for opposed, so they may differ in their spin state too. So that difference isn't given as the energy between orders. In r²SCAN itself, the best order with opposed spins lies 27 meV per Gd below parallel spins.", "r²SCAN had relaxed the crystal to 12.75 Å³ per atom.", "Band gap (B3LYP): 2.30 eV, indirect. The least direct gap is 2.96 eV. That is in the zone of the magnetic cell, which is twice as large as the crystal's primitive cell and folds its bands. On this structure r²SCAN's gap is 0.30 eV, and its least direct gap is 0.92 eV."]}, "run_times": {"this_calculation": ["r²SCAN single point, 14 runs (spin-polarised): from 19 s (7 atoms, 243 k-points, light settings) to 1.8 min (7 atoms, 1,200 k-points) on 4 vCPUs, summing to 11 min.", "r²SCAN single point, 6 runs (14 atoms, spin-polarised): from 16 s (144 k-points, light settings) to 43 s (504 k-points) on 16 vCPUs, summing to 2.7 min.", "r²SCAN relaxation, 2 runs (spin-polarised, 6 steps): 67 s (7 atoms, 400 k-points) and 2.8 min (14 atoms, 600 k-points) on 16 vCPUs.", "B3LYP single point, 7 runs (spin-polarised): from 67 s (14 atoms, 36 k-points) to 6.1 min (14 atoms, 64 k-points) on 16 vCPUs, summing to 22 min.", "PBEsol+U single point, 6 runs (spin-polarised): from 3 s (7 atoms, 32 k-points) to 10 s (14 atoms, 3×3×3 k-mesh) on 4 vCPUs, summing to 41 s.", "PBEsol+U search for the lowest filling of the orbitals, 3 runs (spin-polarised, light settings): from 5 s (7 atoms, 32 k-points) to 93 s (14 atoms, 3×3×3 k-mesh) on 4 vCPUs (Intel Xeon), summing to 1.8 min.", "B3LYP relaxation, 2 runs (14 atoms, 64 k-points, spin-polarised, 7 steps): 11 to 15 min each on 16 vCPUs (AMD EPYC).", "r²SCAN single point with band energies, 3 runs (14 atoms, 200 k-points, spin-polarised): from 21 s (bands at 44 k-points) to 33 s (bands at 128 k-points) on 16 vCPUs (AMD EPYC), summing to 80 s.", "B3LYP single point with band energies (14 atoms, 36 k-points, bands at 8 k-points, spin-polarised): 6.0 min on 16 vCPUs (Intel Xeon).", "Together these used 18 vCPU-hours."]}}